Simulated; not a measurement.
{"material": "BaAl2", "space_group": "Fd-3m (227)", "method": "Plane-wave PAW DFT in our DFT code, on a perfect, fully ordered crystal, which may really be disordered, or stable only at another pressure or temperature. The main method, r²SCAN, relaxed it at 0 K within its space group, and searched its primitive cell for a lower electronic or magnetic state. Its Fermi surface is in r²SCAN, PBEsol, LAK (the meta-GGA of Lebeda, Aschebrock and Kümmel), HSE06 and r²SCAN with spin–orbit coupling, all from that structure and any moments, with no further search. Spin–orbit coupling is left out unless it's named. The interpolated bands were cut into sheets at a row of energies, for a thermal mean at 295 K, and Chambers's formula was summed over the electrons' semiclassical orbits on them, without magnetic breakdown. Except in any section on phonons, the scattering isn't calculated. Every state is assumed to have either the same mean free path λ or the same relaxation time, whose size then cancels from the weak-field Hall coefficient.", "definitions": "The Hall tensor R is that of E = (R B) × J, and is negative for electrons. Its mean is a third of its trace. The Hall density is 1/|eR|, from that mean, and counts the carriers only for a single round pocket. ρλ is the resistivity times an equal path, and its mean is that of the mean conductivity. The Hall mobility is the size of the mean R over the mean resistivity, so in an anisotropic metal it mixes directions. It's left out where the anisotropy is extreme, or puts it above the mobility for every choice of axes. The ballistic conductance is per area of the named plane. x lies along a, y in the plane of a and b, and z at right angles to both.", "tests": "Our tests, as shares of a Hall tensor's largest component (or of 0.5e-10 m³/C, if that is more), for assumed scattering: in the main method, finer meshes and sheets moved about 4,000 metals' tensors at 0 K by a median 0.3%, about one in 100 by over 10%, and the worst by 56%. Our own sum over the triangles stands in for the orbits where the usual sheets failed, where ρλ differs over tenfold between directions, or where the tensors at 0 and 295 K lie very far apart. In PBEsol, VASP with BoltzTraP2 repeated 131 cells of up to 8 atoms within a median 2.5% for equal paths and 5% for equal times, though a tenth were over about 20% off, and the worst 73%. The finer settings moved the mean transverse magnetoresistance at 100 T nm by a median 0.3% of itself and up to 20%, where it's over 0.001%. HSE06's k-mesh is twice as coarse as the others', and neither it nor the phonons' meshes were tested.", "lab_check": "Our Hall coefficients missed their lab check, which was fixed beforehand for equal paths. In 15 nonmagnetic compounds at room temperature, two of them silicides and none an aluminide, the main method's differed from the measured ones by a median 59%, with one sign wrong, and 5 of 14 elements' signs were wrong too. For equal times the compounds' differed by 57%, with no sign wrong. With the phonons' own scattering they differed by 39%, with no sign wrong, in the 14 that gave a value. Most of the measurements are of films or were read off figures, and three doubtful ones were left out. Other studies of three of our worst misses, which we looked for only afterwards, differ from those used by up to tenfold and lie nearer to ours, so these figures may overstate our errors up to twofold.", "series": ["The Al–Ba system: Hall coefficients", "Crystals in Fd-3m with 4 Al and 2 X in the primitive cell: Hall coefficients", "Crystals in Fd-3m with 2 Ba and 4 X in the primitive cell: Hall coefficients"], "doubts": ["Some of these results are doubtful; see the notes after them."], "with_the_phonons'_scattering": "Its phonons weren't calculated, so its stability is unchecked too.", "Hall_coefficient_at_295_K_for_assumed_scattering_1e-10_m3_C": {"r²SCAN": {"equal_mean_free_paths": 4.09, "equal_relaxation_times": -0.377}, "PBEsol": {"equal_mean_free_paths": 3.99, "equal_relaxation_times": -0.456}, "LAK": {"equal_mean_free_paths": 4.11, "equal_relaxation_times": -0.265}, "HSE06": {"equal_mean_free_paths": 4.22, "equal_relaxation_times": -0.163}, "r²SCAN with spin–orbit coupling": {"equal_mean_free_paths": 4.11, "equal_relaxation_times": -0.424}}, "its_mean_for_equal_paths": {"sign": "All 5 methods with a value have it positive, though they share that assumption.", "range_across_methods_1e-10_m3_C": 0.23, "as_percent_of_their_mean_size": 5.6, "equal_times_give_the_opposite_sign_in": ["r²SCAN", "PBEsol", "LAK", "HSE06", "r²SCAN with spin–orbit coupling"]}, "by_band_in_r²SCAN_for_equal_paths": {"about": "The bands near the Fermi level, upwards in energy, but for those with next to no part. Two that a screw axis sticks together on a face of the zone count as one.", "bands": [{"percent_of_the_conductivity": 4.0, "part_of_the_mean_Hall_coefficient_1e-10_m3_C": 0.959}, {"percent_of_the_conductivity": 58.9, "part_of_the_mean_Hall_coefficient_1e-10_m3_C": 5.35}, {"percent_of_the_conductivity": 24.3, "part_of_the_mean_Hall_coefficient_1e-10_m3_C": -1.31}, {"percent_of_the_conductivity": 12.7, "part_of_the_mean_Hall_coefficient_1e-10_m3_C": -0.909}]}, "magnetoresistance": {"about": "The rise of the resistivity in a field, in % and to no finer than 0.001, for equal paths. It depends only on the field times the path. A mean is over fields and currents along x, y and z. These values have no lab check.", "transverse_mean": {"r²SCAN": {"100 T nm": 1.3, "1000 T nm": 41.0}, "PBEsol": {"100 T nm": 1.4, "1000 T nm": 44.0}, "LAK": {"100 T nm": 1.2, "1000 T nm": 40.0}, "HSE06": {"100 T nm": 1.2, "1000 T nm": 41.0}, "r²SCAN with spin–orbit coupling": {"100 T nm": 1.2, "1000 T nm": 41.0}}, "longitudinal_mean": {"r²SCAN": {"100 T nm": 0.47, "1000 T nm": 7.6}, "PBEsol": {"100 T nm": 0.57, "1000 T nm": 9.2}, "LAK": {"100 T nm": 0.44, "1000 T nm": 7.0}, "HSE06": {"100 T nm": 0.45, "1000 T nm": 7.1}, "r²SCAN with spin–orbit coupling": {"100 T nm": 0.45, "1000 T nm": 7.5}}}, "Fermi_surface": {"r²SCAN": {"rho_lambda_1e-16_ohm_m2": 14.9, "mean_speed_1e5_m_s": 7.28, "ballistic_conductance_1e15_S_m2": {"(001)": 0.495, "(110)": 0.505, "(111)": 0.506}}, "PBEsol": {"rho_lambda_1e-16_ohm_m2": 14.6, "mean_speed_1e5_m_s": 6.69, "ballistic_conductance_1e15_S_m2": {"(001)": 0.506, "(110)": 0.518, "(111)": 0.522}}, "LAK": {"rho_lambda_1e-16_ohm_m2": 15.1, "mean_speed_1e5_m_s": 7.39, "ballistic_conductance_1e15_S_m2": {"(001)": 0.492, "(110)": 0.501, "(111)": 0.501}}, "HSE06": {"rho_lambda_1e-16_ohm_m2": 15.0, "mean_speed_1e5_m_s": 7.96, "ballistic_conductance_1e15_S_m2": {"(001)": 0.497, "(110)": 0.504, "(111)": 0.505}}, "r²SCAN with spin–orbit coupling": {"rho_lambda_1e-16_ohm_m2": 15.0, "mean_speed_1e5_m_s": 7.24, "ballistic_conductance_1e15_S_m2": {"(001)": 0.495, "(110)": 0.504, "(111)": 0.505}}}, "at_0_K": {"Hall_coefficient_1e-10_m3_C": {"r²SCAN": {"equal_mean_free_paths": 4.38, "equal_relaxation_times": -0.272}}, "largest_change_of_a_component_with_finer_meshes_and_sheets_in_r²SCAN": {"equal_mean_free_paths": {"1e-10_m3_C": 0.007, "percent_of_the_largest_component": 0.2}, "equal_relaxation_times": {"1e-10_m3_C": 0.002, "percent_of_the_largest_component": 0.6}}}, "copper_calculated_likewise": {"Hall_coefficient_at_295_K_1e-10_m3_C": {"with_the_phonons'_scattering": {"r²SCAN": -0.399, "PBEsol": -0.389, "RPBE": -0.477}, "equal_mean_free_paths": {"r²SCAN": -0.357, "PBEsol": -0.358, "LAK": -0.35, "HSE06": -0.375}, "equal_relaxation_times": {"r²SCAN": -0.452, "PBEsol": -0.453, "LAK": -0.444, "HSE06": -0.472}}, "transverse_magnetoresistance_at_100_T_nm_percent": {"r²SCAN": 0.027, "PBEsol": 0.027, "LAK": 0.027, "HSE06": 0.028}}, "structure_in_r²SCAN": {"conventional_cell": {"lengths_A": [8.5093, 8.5093, 8.5093], "angles_deg": [90.0, 90.0, 90.0]}, "primitive_vectors_A": [[0.0, 4.2547, 4.2547], [4.2547, 0.0, 4.2547], [4.2547, 4.2547, 0.0]], "fractional_sites": [["Ba", 0.75, 0.75, 0.75], ["Ba", 0.5, 0.5, 0.5], ["Al", 0.125, 0.125, 0.125], ["Al", 0.125, 0.125, 0.625], ["Al", 0.125, 0.625, 0.125], ["Al", 0.625, 0.125, 0.125]]}, "notes_on_the_results": {"doubts": ["In HSE06 the program warned of a possible lower state, with a gap or unpaired spins, though true metals can get that warning too. None was searched for.", "The mean Hall coefficient's sign depends on the scattering: r²SCAN's for equal paths is the opposite of that for equal times, and so may be wrong."]}, "run_times": ["r²SCAN relaxation of the crystal, with a search for lower electronic states, in our DFT code (6 atoms): 47 s on 32 vCPUs (Intel Xeon).", "r²SCAN Fermi sheets at 295 K, with their orbits in a magnetic field, in our DFT code (6 atoms): 192 s on 16 vCPUs (AMD EPYC).", "r²SCAN Fermi sheets at 0 K, with their orbits in a magnetic field, in our DFT code, 2 runs (6 atoms): 34 to 68 s each on 16 vCPUs (Intel Xeon).", "PBEsol Fermi sheets at 295 K, with their orbits in a magnetic field, in our DFT code (6 atoms): 90 s on 16 vCPUs (Intel Xeon).", "LAK Fermi sheets at 295 K, with their orbits in a magnetic field, in our DFT code (6 atoms): 393 s on 16 vCPUs (Intel Xeon).", "HSE06 Fermi sheets at 295 K, with their orbits in a magnetic field, in our DFT code (6 atoms): 118 s on 16 vCPUs (AMD EPYC).", "r²SCAN with spin–orbit coupling Fermi sheets at 295 K, with their orbits in a magnetic field, in our DFT code (6 atoms): 167 s on 16 vCPUs (Intel Xeon)."]}